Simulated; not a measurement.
{"formula": "Zr4Ni", "space_group": "P-1", "property": "relaxed structure and formation energy", "method": {"name": "r²SCAN", "program": "dft", "known_error": "On alloys and other crystals with few anions or none in our tests, it missed measured formation enthalpies by 0.05 eV per atom and volumes by 1.5% on average. Its competing phases and elements may have used any of our builds. Put on one zero, their energies agreed within 0.13 meV per atom in nine of ten, but about one magnetic run in fifty ended in another state."}, "notes": ["A learned potential took the relaxation's first steps, and DFT finished it. No distortion of lower symmetry was looked for, except any that an order of spins or orbitals brings, so the crystal may be unstable against one.", "The hull is built from a list of measured and predicted phases of these elements, in the same method. Most of those were relaxed by a learned potential and then loosely by DFT, which in a few left the potential's cell as it was.", "In our tests the cohesive energies of 22 transition metals missed by 0.4 eV per atom on average, and a compound carries its elements' errors in proportion.", "The states at the Fermi level are averaged over about 0.1 eV.", "A label such as Zr1 counts that element's sites, in the structure's order.", "The formation energy is relative to ω-Zr (lower in r²SCAN than its usual form) and ferromagnetic fcc Ni."], "structure": {"cell": {"a": 5.037, "b": 5.583, "c": 8.406, "alpha": 72.56, "beta": 85.79, "gamma": 65.8}, "sites": [["Zr", "2i", 0.081, 0.3695, 0.3708], ["Zr", "2i", 0.2041, 0.2092, 0.0037], ["Zr", "2i", 0.284, 0.8576, 0.7481], ["Zr", "2i", 0.3955, 0.7579, 0.3673], ["Ni", "2i", 0.3231, 0.6434, 0.0845]], "relaxed_in": "r²SCAN", "before_relaxation": {"source": "a calculated one from the Alexandria database", "space_group": "P-1", "cell": {"a": 5.157, "b": 5.543, "c": 8.32, "alpha": 71.59, "beta": 84.26, "gamma": 65.75}, "sites": [["Zr", "2i", 0.0723, 0.3849, 0.3629], ["Zr", "2i", 0.2074, 0.208, 0.0071], ["Zr", "2i", 0.276, 0.8667, 0.7427], ["Zr", "2i", 0.397, 0.7634, 0.3713], ["Ni", "2i", 0.3201, 0.6447, 0.0846]]}}, "values": {"formation_energy_eV_per_atom": -0.135, "energy_above_hull_meV_per_atom": 48, "cohesive_energy_eV_per_atom": 5.62, "band_gap_eV": 0.0, "states_at_fermi_level_per_eV_per_atom": 1.01, "unenhanced_sommerfeld_coefficient_mJ_per_K2_per_mol_of_atoms": 2.38, "density_g_per_cm3": 6.85, "volume_Å3_per_atom": 20.53, "magnetic_order": "none", "dimensions_of_bonding": 3, "is_polar": false, "nearest_neighbours_Å": {"Zr–Ni": 2.53, "Zr–Zr": 2.86}, "neighbours": {"Zr1": "12 Zr at 2.86 to 3.77 Å and 1 Ni at 2.92 Å", "Zr2": "4 Ni at 2.53 to 2.99 Å and 11 Zr at 2.95 to 3.78 Å", "Zr3": "2 Ni at 2.69 and 2.71 Å (56° apart) and 12 Zr at 2.99 to 3.78 Å [1 more Ni at 3.72 Å]", "Zr4": "1 Ni at 2.72 Å and 12 Zr at 2.90 to 3.59 Å", "Ni": "8 Zr at 2.53 to 2.99 Å and 1 Ni at 2.53 Å"}, "lowest_mixture_of_other_formulas": [{"formula": "Zr2Ni", "space_group": "I4/mcm", "share_of_atoms": 0.6, "formation_energy_eV_per_atom": -0.305, "structure_is_from": "the Materials Project"}, {"formula": "Zr", "share_of_atoms": 0.4}], "energy_above_that_mixture_meV_per_atom": 48}, "notes_on_the_results": {"notes": ["Another structure of this formula, one built by analogy with a form of Zr₄Pd, in space group I4/mmm, lies 16 meV per atom above the crystal.", "No lower state came from starting with parallel or opposed spins."]}, "run_times": {"relaxation_and_ground_state": ["The learned potential PET-OMat, first guess at the structure, which DFT may not use (10 atoms): 9 s on 4 vCPUs (AMD EPYC).", "r²SCAN single point (10 atoms, 60 k-points, spin-polarised): 31 s on 4 vCPUs (AMD EPYC).", "r²SCAN single point, 22 runs (10 atoms): from 7 s (168 k-points, light settings) to 36 s (168 k-points, spin-polarised, light settings) on 16 vCPUs (AMD EPYC), summing to 6.6 min.", "r²SCAN relaxation (10 atoms, 216 k-points, 8 steps): 31 s on 16 vCPUs (AMD EPYC).", "r²SCAN single point with band energies (10 atoms, 252 k-points, bands at 595 k-points): 28 s on 16 vCPUs (AMD EPYC).", "Together these used 2.1 vCPU-hours."]}}